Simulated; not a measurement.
{"material": "amorphous SiO₂/largely crystalline HfO₂ with an oxide layer of Li, at 3.6×10¹⁴ cations/cm²", "family": "thinner and thicker dipole layers between amorphous silica and largely crystalline hafnia", "design": {"dopant": "Li", "codopant": null, "share": 50, "cations": 4}, "added_cations_1e14_per_cm2": {"Li": 3.63}, "method": "Learned potentials made this structure. NEP89 quenched the two films, and PET-MAD relaxed them, and then, with every mass set to 25 u, melted the middle of the stack at 5000 K, held it at 3200 K for 4.5 ps, cooled it to 1400 K in 9 ps and then to 100 K, and relaxed it. r²SCAN at 500 eV (PAW, Γ point, dipole correction) then relaxed it for up to 12 steps, towards 0.12 eV/Å. Atoms tagged 0 stayed where the potentials put them, and those tagged 2 moved as one body. The undoped stacks' and crystalline oxides' values were calculated beforehand in the DFT code, with the same PAW files. A threshold shift is the vacuum step of a blank, which is the same stack with a layer of HfO₂, less this stack's. The blank's layer has as many cations as this one. What HSE06 adds to the blank is taken from a blank with eight. No cell was tested for whether bonds still join the silica to the hafnia.", "check_against_measurements": "At this dose the method failed its check. With La, Al and Y, mean shifts from the blank were 0.165 V off, where predicting no shift gives 0.166, though the three came out in the measured order. From the stack with no layer, which wasn't the check's zero, they were 0.05 V off. The measured values were interpolated or scaled from other doses, and the other elements and quantities are unchecked at this one. No measured shift was compared for Li.", "limits": "There is no silicon channel, gate metal or fixed charge, and the layer was put at the interface by hand. The potentials have no explicit long-range electrostatics. PET-MAD's energies favour large dipoles more than r²SCAN's do, so it probably exaggerates differences between layers. The slab's free faces can set its gap. The melt's height is fixed by an assumed volume for each oxide, which the added thickness mostly repeats.", "note": "This is one small glass. Its step scatters from glass to glass by 0.6 to 1.2 V, depending on the layer, so only the mean of many is a prediction. A state's shares are as the DFT code divides it among the atoms, and another division would give other shares.", "zero_of_the_shifts": "The blank only adds HfO₂ to HfO₂, which should shift nothing, yet its vacuum step lies 0.21 ± 0.05 V from that of the stack with no layer, for an unknown cause. So the zero of these shifts is unsure by about that much, and those from the blank were mostly more negative than the measured ones.", "threshold_shift_of_all_cells_V": {"mean": -0.721, "standard_error": 0.085, "cells": 127, "mean_from_the_stack_with_no_layer": -0.509}, "r2SCAN": {"vacuum_step_hafnia_less_silica_eV": -0.627, "slab_gap_eV": 4.257, "highest_filled_state_shares": {"O": 0.96, "Si": 0.0, "Hf": 0.04, "Li": 0.0}, "lowest_empty_state_shares": {"O": 0.41, "Si": 0.0, "Hf": 0.58, "Li": 0.01}, "threshold_shift_V": -1.689, "largest_force_left_eV_per_angstrom": 0.06, "dopants": {"Li": {"effective_coordination_number": 3.03, "oxygen_bond_angstrom": 1.989, "share_of_its_oxygens_on_Si": 0.5, "share_of_its_oxygens_on_Hf": 0.75}}, "Si_O_Si_bridges": 44, "oxygens_on_one_Si": 8, "O_O_bonds": 0}, "structure_from_the_learned_potentials": {"cell_angstrom": [10.5, 10.5, 27.0], "elements": "O O Si O Si O O O O O Si Si O O O O O O O Si O O Si O O O O O Si O O O O Si O Si O Si O O Si O O O Si O O O Si O Si Si Si Si Si O O O O O O O O O Si Si Si Si O Si O Si Hf O O O Hf Hf O O O O O O Hf Hf O O O O O O O O O O O O O O O Hf Hf O O Hf Hf O O Hf Hf O O O Hf O O Hf Hf Hf O Hf O O O O O Hf O O Hf Hf O Hf O O O O Hf Hf O O Hf Hf Li Li Li O Li O", "tags": "000100110111100000111011001101010000010101100100101111111100111110000000112212212121222121111221222222112111122221221122112121122211211112121112111111", "positions_angstrom": [[3.497, 2.172, 6.391], [4.709, 10.22, 8.718], [0.591, 2.062, 8.753], [7.447, 2.56, 9.471], [2.102, 1.363, 6.401], [1.678, 7.81, 5.294], [0.967, 2.277, 10.332], [3.06, 4.234, 12.272], [9.574, 1.588, 8.41], [8.657, 0.505, 10.624], [6.848, 3.999, 9.866], [9.332, 5.227, 11.521], [5.481, 3.84, 10.721], [1.025, 2.388, 5.736], [9.637, 4.157, 6.484], [4.038, 8.484, 5.946], [7.383, 0.137, 8.36], [5.687, 0.768, 6.551], [4.71, 7.824, 11.068], [4.326, 4.715, 11.469], [10.212, 5.961, 10.325], [10.448, 8.305, 9.026], [4.55, 1.008, 9.715], [7.961, 4.724, 10.79], [1.365, 6.654, 7.674], [8.922, 6.267, 8.105], [8.278, 7.751, 10.318], [2.33, 7.833, 9.948], [2.509, 8.99, 6.052], [9.116, 9.164, 12.464], [2.26, 10.498, 5.526], [3.078, 0.844, 10.353], [4.19, 7.248, 8.322], [8.236, 1.189, 9.228], [9.948, 6.637, 5.759], [6.011, 10.142, 7.693], [7.526, 5.428, 6.064], [3.801, 7.164, 9.887], [5.747, 3.474, 6.466], [3.012, 8.554, 16.065], [4.978, 2.168, 7.006], [8.939, 6.48, 12.506], [10.321, 4.124, 12.135], [4.911, 2.234, 8.649], [9.001, 5.64, 6.613], [6.797, 7.976, 12.576], [5.216, 6.1, 6.426], [1.629, 1.094, 7.95], [1.749, 1.115, 11.202], [0.963, 3.523, 8.113], [5.308, 7.33, 12.508], [9.45, 7.071, 9.393], [5.6, 1.245, 12.631], [2.81, 0.527, 13.782], [8.285, 7.847, 11.952], [3.727, 5.601, 10.233], [5.306, 5.664, 12.495], [2.1, 1.588, 12.714], [6.573, 4.87, 8.519], [2.074, 9.091, 7.604], [6.926, 0.548, 13.206], [5.534, 1.054, 10.999], [9.669, 1.117, 13.038], [4.37, 0.352, 13.301], [9.66, 0.066, 11.796], [6.244, 4.941, 6.912], [4.938, 7.596, 6.954], [1.471, 7.997, 8.599], [6.199, 8.6, 7.226], [1.042, 6.544, 6.075], [1.518, 5.007, 5.791], [0.704, 3.779, 6.511], [9.807, 9.298, 17.574], [4.215, 2.544, 17.513], [6.33, 6.455, 19.891], [9.83, 3.932, 19.701], [5.939, 3.579, 17.704], [8.08, 5.34, 20.183], [8.076, 9.219, 21.637], [8.129, 0.05, 18.052], [6.33, 3.931, 19.7], [4.665, 5.075, 18.008], [2.83, 6.455, 19.893], [8.155, 4.045, 13.568], [4.579, 5.341, 20.183], [1.078, 0.092, 20.169], [8.083, 6.78, 21.703], [7.602, 5.0, 17.966], [9.829, 1.212, 19.883], [1.983, 9.675, 13.587], [6.011, 5.917, 15.194], [8.118, 8.085, 17.504], [1.659, 2.508, 17.466], [4.577, 9.22, 21.641], [4.58, 6.779, 21.706], [1.076, 5.158, 17.946], [6.327, 9.183, 19.688], [4.578, 3.966, 21.652], [9.83, 6.458, 19.881], [4.578, 1.524, 21.698], [9.83, 9.186, 19.686], [6.33, 7.93, 21.274], [7.411, 6.429, 16.668], [3.006, 5.369, 15.889], [2.83, 9.181, 19.687], [6.349, 4.194, 14.142], [9.819, 3.094, 13.926], [1.066, 10.435, 17.967], [8.914, 2.013, 15.373], [1.078, 5.34, 20.182], [9.83, 7.928, 21.268], [1.08, 3.966, 21.654], [1.079, 1.524, 21.7], [0.628, 4.096, 14.976], [2.83, 7.929, 21.274], [2.829, 1.207, 19.882], [6.444, 3.305, 15.856], [2.824, 0.889, 17.323], [9.83, 2.674, 21.281], [6.329, 2.673, 21.28], [2.75, 0.947, 15.34], [1.27, 8.668, 15.146], [8.078, 3.966, 21.656], [9.03, 5.975, 15.704], [2.828, 3.931, 19.698], [6.805, 10.009, 15.647], [1.194, 6.858, 14.495], [4.578, 0.091, 20.168], [1.075, 6.779, 21.704], [6.329, 1.207, 19.885], [8.371, 0.327, 14.68], [2.795, 4.133, 17.545], [8.079, 1.524, 21.702], [4.203, 7.019, 15.711], [9.918, 9.751, 15.514], [5.605, 7.693, 16.976], [0.418, 7.767, 16.904], [1.078, 9.219, 21.64], [0.43, 5.838, 16.076], [8.079, 0.094, 20.168], [4.638, 10.477, 17.986], [4.559, 7.822, 13.838], [6.393, 9.491, 17.526], [2.829, 2.673, 21.278], [1.488, 4.197, 11.168], [10.416, 2.867, 18.149], [5.635, 9.606, 14.188], [0.665, 10.406, 11.196], [2.193, 4.804, 13.952], [5.412, 2.76, 13.134]]}, "structure_after_r2SCAN": {"cell_angstrom": [10.5, 10.5, 27.0], "elements": "O O Si O Si O O O O O Si Si O O O O O O O Si O O Si O O O O O Si O O O O Si O Si O Si O O Si O O O Si O O O Si O Si Si Si Si Si O O O O O O O O O Si Si Si Si O Si O Si Hf O O O Hf Hf O O O O O O Hf Hf O O O O O O O O O O O O O O O Hf Hf O O Hf Hf O O Hf Hf O O O Hf O O Hf Hf Hf O Hf O O O O O Hf O O Hf Hf O Hf O O O O Hf Hf O O Hf Hf Li Li Li O Li O", "tags": "000100110111100000111011001101010000010101100100101111111100111110000000112212212121222121111221222222112111122221221122112121122211211112121112111111", "positions_angstrom": [[3.497, 2.172, 6.391], [4.709, 10.22, 8.718], [0.591, 2.062, 8.753], [7.459, 2.561, 9.468], [2.102, 1.363, 6.401], [1.678, 7.81, 5.294], [0.959, 2.255, 10.333], [3.016, 4.13, 12.17], [9.574, 1.588, 8.41], [8.645, 0.478, 10.608], [6.843, 3.99, 9.86], [9.324, 5.192, 11.51], [5.47, 3.795, 10.687], [1.025, 2.388, 5.736], [9.637, 4.157, 6.484], [4.038, 8.484, 5.946], [7.383, 0.137, 8.36], [5.687, 0.768, 6.551], [4.71, 7.774, 11.051], [4.288, 4.652, 11.406], [10.211, 5.935, 10.316], [10.448, 8.305, 9.026], [4.555, 1.003, 9.704], [7.937, 4.74, 10.781], [1.365, 6.654, 7.674], [8.922, 6.267, 8.105], [8.269, 7.717, 10.307], [2.326, 7.817, 9.944], [2.509, 8.99, 6.052], [9.102, 9.12, 12.433], [2.26, 10.498, 5.526], [3.08, 0.859, 10.325], [4.19, 7.248, 8.322], [8.236, 1.189, 9.228], [9.948, 6.637, 5.759], [6.011, 10.142, 7.693], [7.526, 5.428, 6.064], [3.788, 7.134, 9.878], [5.747, 3.474, 6.466], [2.977, 8.348, 15.988], [4.978, 2.168, 7.006], [8.958, 6.445, 12.504], [10.286, 4.066, 12.111], [4.911, 2.234, 8.649], [9.001, 5.64, 6.613], [6.788, 7.886, 12.56], [5.216, 6.1, 6.426], [1.629, 1.094, 7.95], [1.744, 1.07, 11.175], [0.963, 3.523, 8.113], [5.293, 7.246, 12.482], [9.458, 7.059, 9.394], [5.573, 1.12, 12.594], [2.803, 0.327, 13.703], [8.275, 7.792, 11.938], [3.708, 5.566, 10.185], [5.253, 5.589, 12.438], [2.097, 1.456, 12.704], [6.573, 4.87, 8.519], [2.074, 9.091, 7.604], [6.919, 0.474, 13.175], [5.563, 0.985, 10.959], [9.685, 1.044, 12.992], [4.36, 0.164, 13.2], [9.666, 0.008, 11.748], [6.244, 4.941, 6.912], [4.938, 7.596, 6.954], [1.471, 7.997, 8.599], [6.199, 8.6, 7.226], [1.042, 6.544, 6.075], [1.518, 5.007, 5.791], [0.704, 3.779, 6.511], [9.803, 9.067, 17.476], [4.213, 2.278, 17.408], [6.327, 6.183, 19.783], [9.827, 3.66, 19.593], [5.928, 3.3, 17.613], [8.077, 5.067, 20.075], [8.073, 8.947, 21.529], [8.131, -0.188, 17.949], [6.327, 3.658, 19.591], [4.667, 4.8, 17.898], [2.827, 6.182, 19.785], [8.076, 3.89, 13.482], [4.576, 5.068, 20.075], [1.075, -0.18, 20.061], [8.08, 6.508, 21.595], [7.596, 4.746, 17.872], [9.826, 0.939, 19.775], [1.964, 9.487, 13.47], [5.992, 5.749, 15.097], [8.115, 7.844, 17.386], [1.656, 2.244, 17.366], [4.574, 8.948, 21.533], [4.577, 6.507, 21.598], [1.079, 4.905, 17.836], [6.324, 8.911, 19.58], [4.575, 3.694, 21.544], [9.827, 6.185, 19.773], [4.574, 1.252, 21.59], [9.827, 8.914, 19.578], [6.327, 7.657, 21.166], [7.402, 6.181, 16.588], [3.003, 5.156, 15.796], [2.827, 8.908, 19.579], [6.279, 4.031, 14.067], [9.757, 2.978, 13.885], [1.058, 10.176, 17.867], [8.913, 1.858, 15.338], [1.076, 5.068, 20.074], [9.827, 7.655, 21.16], [1.077, 3.694, 21.546], [1.076, 1.251, 21.592], [0.645, 3.893, 14.895], [2.827, 7.657, 21.166], [2.826, 0.934, 19.774], [6.425, 3.112, 15.747], [2.827, 0.622, 17.251], [9.827, 2.401, 21.173], [6.326, 2.4, 21.171], [2.768, 0.7, 15.266], [1.256, 8.457, 15.029], [8.075, 3.694, 21.548], [9.028, 5.694, 15.638], [2.825, 3.658, 19.59], [6.822, 9.801, 15.559], [1.192, 6.649, 14.385], [4.575, -0.182, 20.059], [1.072, 6.506, 21.595], [6.326, 0.935, 19.777], [8.376, 0.17, 14.628], [2.788, 3.87, 17.432], [8.076, 1.252, 21.594], [4.188, 6.823, 15.656], [9.912, 9.562, 15.416], [5.583, 7.454, 16.929], [0.407, 7.548, 16.777], [1.075, 8.946, 21.532], [0.438, 5.631, 15.992], [8.076, -0.179, 20.06], [4.646, 10.22, 17.886], [4.557, 7.718, 13.82], [6.397, 9.241, 17.432], [2.826, 2.4, 21.169], [1.432, 4.155, 11.119], [10.398, 2.64, 17.996], [5.629, 9.467, 14.134], [0.658, 10.358, 11.115], [2.177, 4.647, 13.877], [5.29, 2.621, 13.081]]}, "run_times": ["melt and quench of 2 cells with the learned potential PET-MAD, 64 runs (150 atoms): 2,123 to 4,184 s each on 4 vCPUs (AMD EPYC, Intel Xeon).", "r²SCAN relaxation, 127 runs (150 atoms): 63 to 584 s each on 16 vCPUs (AMD EPYC, Intel Xeon).", "HSE06 single point, 4 runs (150 atoms): 293 to 664 s each on 16 vCPUs (AMD EPYC)."]}